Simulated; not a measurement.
{"formula": "AgCu2PS4", "space_group": "Pmn2_1", "property": "point defect", "of": {"defect": "Ag vacancy"}, "method": {"name": "r²SCAN supercell at one k-point, searched from several starting structures in PBEsol, corrected for its size, and set against HSE06's band edges", "program": "VASP 6.6.1, with our DFT code for the band edges and the permittivity, and pydefect 0.10.1 for the correction", "known_error": "This sort of defect wasn't checked systematically, but donors' levels deeper than 0.1 eV were 0.4 eV from measured ones on average, and anion vacancies' 0.6 eV; formation energies were 0.5 eV off for Schottky and Frenkel pairs, nearly all in halides, and a like calculation of neutral oxygen vacancies was 0.8 eV off."}, "notes": ["Charges from +1 to −1 were calculated, in a supercell of 64 atoms whose images lie 11.6 Å apart. There, at one mean-value k-point, away from Γ, VASP relaxed six defect structures with PBEsol, and then, with r²SCAN, the best at each charge that the defect held. A relaxation stops, often at its first step in the second functional, once it is predicted to gain under 4 meV more in the first or 8 meV in the second, and that gain is counted. One that runs out of steps may have up to 50 meV left. The size correction (after Kumagai and Oba) uses a static permittivity of 9.3 to 9.8 by axis.", "The remaining notes are on the crystal's structure and ground state.", "r²SCAN puts Cu's and Ag's filled d levels too high, so such a compound's gap is typically 0.6 to 1.1 eV too narrow, and can close."], "caution": "Some of these results are doubtful; see the notes after them.", "values": {"host_band_gap_eV": 2.42, "stable_charges": [0, -1], "transition_levels": [{"charges": "0/-1", "above_valence_band_eV": 0.11, "below_conduction_band_eV": 2.31, "kind": "shallow acceptor"}], "formation_energy_with_fermi_level_at_valence_band_top_eV": {"0": 0.5, "-1": 0.61}, "formation_energy_with_fermi_level_in_mid_gap_eV": -0.6, "growth_for_these_energies": {"favours_the_defect": "most", "chemical_potentials_from_elements_at_0_K_eV": {"Ag": -0.43}, "in_equilibrium_with": ["solid Cu₂PS₄ from Alexandria"]}, "opposite_growth": {"chemical_potentials_from_elements_at_0_K_eV": {"Ag": 0.0}, "in_equilibrium_with": ["elemental Ag"], "adds_to_formation_energy_eV": 0.43}}, "structure": {"cell": {"a": 7.634, "b": 6.267, "c": 6.176}, "sites": [["Ag", "2a", 0, 0.1481, 0], ["Cu", "4b", 0.2486, 0.3189, 0.501], ["P", "2a", 0, 0.813, 0.5087], ["S", "2a", 0, 0.1344, 0.5936], ["S", "2a", 0, 0.7789, 0.1741], ["S", "4b", 0.2204, 0.6624, 0.6334]], "relaxed_in": "r²SCAN", "starting_structure": "a calculated one from the Materials Project"}, "ground_state": {"method": "r²SCAN", "program": "our DFT code", "energy_above_hull_meV_per_atom": 0, "magnetic_order": "none"}, "notes_on_the_results": {"notes": ["Aligned by the mean electrostatic potential, HSE06's valence-band top lies 0.68 eV below r²SCAN's, and its conduction-band bottom 0.20 eV above r²SCAN's, whose gap is 1.53 eV with the supercell's settings. Unless it is said below, a deep level stays put while those edges move, so its depth changes by that edge's shift.", "The level (0/−1) is shallow: no deeper state of its hole was found by a search that began in PBEsol, and a hydrogen-like model with a calculated band mass of 0.77 free-electron masses binds it by roughly 0.11 eV.", "At a charge of −1, its 4 nearest S (at first 2.51 to 2.58 Å away) move about 0.15 Å inwards.", "With the Fermi level less than 1.81 eV below the conduction-band bottom its energy is below zero, so it would form until it had pushed the Fermi level back.", "HSE06 often makes so wide a gap too narrow, by a few tenths of an eV or, in the widest, by over 2 eV, so levels may lie further from one edge or both than is given, and one just inside the true gap may be missed. The edges' error also passes into the formation energies of charged states, and of those with a shallow or localised carrier."]}, "run_times": {"this_property": ["Our DFT code, r²SCAN single point (16 atoms, 36 k-points): 14 s on 4 vCPUs (AMD EPYC).", "Our DFT code, HSE06 single point with band energies (16 atoms, 36 k-points, bands at 4 k-points): 96 s on 16 vCPUs (AMD EPYC).", "Our DFT code, r²SCAN single point with band energies (16 atoms, 64 k-points, bands at 4 k-points): 18 s on 4 vCPUs (AMD EPYC).", "Our DFT code, r²SCAN DFPT Γ-point phonons, permittivity and Born charges with their ground state (16 atoms, 54 k-points, 54-point k-mesh for the density and further k-points of its own for the field's response): 81 s on 16 vCPUs (AMD EPYC).", "pydefect, finite-size charge corrections, 5 runs: 2 s each on 4 vCPUs (Intel Xeon), summing to 10 s.", "Its runs, timed or not, include those on the perfect crystal, and any on an element, but not those behind its hull of competing phases."]}}